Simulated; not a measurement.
{"formula": "CaY2Pd3Al3", "space_group": "Amm2", "property": "relaxed structure and formation energy", "method": {"name": "r²SCAN", "program": "dft", "known_error": "On alloys and other crystals with few anions or none in our tests, it missed measured formation enthalpies by 0.05 eV per atom and volumes by 1.5% on average. Its competing phases and elements may have used any of our builds. Put on one zero, their energies agreed within 0.13 meV per atom in nine of ten, but about one magnetic run in fifty ended in another state."}, "notes": ["A learned potential took the relaxation's first steps, and DFT finished it. No distortion of lower symmetry was looked for, except any that an order of spins or orbitals brings, so the crystal may be unstable against one.", "The hull is built from a list of measured and predicted phases of these elements, in the same method. Most of those were relaxed by a learned potential and then loosely by DFT, which in a few left the potential's cell as it was.", "In our tests the cohesive energies of 22 transition metals missed by 0.4 eV per atom on average, and a compound carries its elements' errors in proportion.", "The states at the Fermi level are averaged over about 0.1 eV.", "A label such as Pd1 counts that element's sites, in the structure's order.", "Our list of phases has no other structure of this formula, so none was compared."], "structure": {"cell": {"a": 4.03, "b": 12.396, "c": 7.197}, "sites": [["Ca", "2a", 0, 0, 0], ["Y", "4d", 0, 0.2085, 0.3766], ["Pd", "2a", 0, 0, 0.588], ["Pd", "4e", 0.5, 0.1687, 0.0884], ["Al", "2b", 0.5, 0, 0.3507], ["Al", "4e", 0.5, 0.1192, 0.7]], "relaxed_in": "r²SCAN", "before_relaxation": {"source": "a calculated one, made by putting other elements into a structure from the Materials Project or the Crystallography Open Database and relaxing it with the learned potential PET-OMat", "space_group": "Amm2", "cell": {"a": 4.028, "b": 12.431, "c": 7.283}, "sites": [["Ca", "2a", 0, 0, 0], ["Y", "4d", 0, 0.2076, 0.3805], ["Pd", "2a", 0, 0, 0.588], ["Pd", "4e", 0.5, 0.1684, 0.091], ["Al", "2b", 0.5, 0, 0.3492], ["Al", "4e", 0.5, 0.1213, 0.7045]]}}, "values": {"formation_energy_eV_per_atom": -0.826, "energy_above_hull_meV_per_atom": 37, "cohesive_energy_eV_per_atom": 4.54, "band_gap_eV": 0.0, "states_at_fermi_level_per_eV_per_atom": 0.58, "unenhanced_sommerfeld_coefficient_mJ_per_K2_per_mol_of_atoms": 1.36, "density_g_per_cm3": 5.71, "volume_Å3_per_atom": 19.98, "magnetic_order": "none", "dimensions_of_bonding": 3, "is_polar": true, "nearest_neighbours_Å": {"Pd–Al": 2.63, "Y–Pd": 2.93, "Ca–Pd": 2.96}, "neighbours": {"Ca": "5 Pd (1 at 2.96 and 4 at 2.97 Å) and 6 Al (2 at 3.23 and 4 at 3.30 Å)", "Y": "5 Pd (2 at 2.93, 2 at 2.95 and 1 at 3.00 Å) and 6 Al (2 at 3.20, 2 at 3.27 and 2 at 3.28 Å)", "Pd1": "6 Al (4 at 2.63 and 2 at 2.64 Å), 1 Ca at 2.96 Å and 2 Y at 3.00 Å", "Pd2": "3 Al (1 at 2.75, 1 at 2.82 and 1 at 2.86 Å), 4 Y (2 at 2.93 and 2 at 2.95 Å) and 2 Ca at 2.97 Å", "Al1": "4 Pd (2 at 2.64 and 2 at 2.82 Å), 2 Al at 2.92 Å, 2 Ca at 3.23 Å and 4 Y at 3.28 Å", "Al2": "4 Pd (2 at 2.63, 1 at 2.75 and 1 at 2.86 Å), 2 Al at 2.92 and 2.96 Å, 4 Y (2 at 3.20 and 2 at 3.27 Å) and 2 Ca at 3.30 Å"}, "shortest_distances_of_other_pairs_Å": {"Ca–Y": 3.72, "Y–Y": 3.74}, "lowest_mixture_of_other_formulas": [{"formula": "YPdAl", "space_group": "Pnma", "share_of_atoms": 0.5, "formation_energy_eV_per_atom": -0.916, "structure_is_from": "the Materials Project"}, {"formula": "Ca2Pd2Al", "space_group": "C2/c", "share_of_atoms": 0.278, "formation_energy_eV_per_atom": -0.787, "structure_is_from": "the Materials Project"}, {"formula": "YPdAl2", "space_group": "Cmcm", "share_of_atoms": 0.222, "formation_energy_eV_per_atom": -0.837, "structure_is_by_analogy": true}], "energy_above_that_mixture_meV_per_atom": 37}, "notes_on_the_results": {"notes": ["The formation energy is relative to fcc Ca, hcp Y (ferromagnetic in r²SCAN, unlike the real metal; the moments lower that metal by about 40 meV per Y atom), fcc Pd (ferromagnetic in r²SCAN, unlike the real metal; the moments lower that metal by about 10 meV per Pd atom) and fcc Al.", "No lower state came from starting with parallel or opposed spins."]}, "run_times": {"relaxation_and_ground_state": ["The learned potential PET-MAD, first guess at the structure, which DFT may not use (9 atoms): 14 s on 4 vCPUs (AMD EPYC).", "r²SCAN single point, 9 runs (9 atoms): from 11 s (180 k-points, light settings) to 91 s (180 k-points, spin-polarised, light settings) on 4 vCPUs (AMD EPYC), summing to 4.4 min.", "r²SCAN single point, 4 runs (18 atoms, spin-polarised, light settings): from 17 s (90 k-points) to 18 s (96 k-points) on 16 vCPUs (AMD EPYC), summing to 71 s.", "r²SCAN relaxation, 2 runs (9 atoms): 20 s (224 k-points, 8 steps) and 37 s (480 k-points, 13 steps) on 16 vCPUs (AMD EPYC).", "r²SCAN single point with band energies (9 atoms, 240 k-points, bands at 198 k-points): 15 s on 16 vCPUs (AMD EPYC).", "Together these used 57 vCPU-minutes."]}}